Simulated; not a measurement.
{"formula": "Ba3MgSb2O9", "space_group": "P6_3/mmc", "property": "elastic stiffness", "method": {"name": "r²SCAN, from the stresses under strains of about 1% with the atoms relaxed, at 0 K", "program": "dft", "known_error": "In our tests of r²SCAN on semiconductors and insulators without moments, the bulk modulus was typically 6% from the measured one (167 crystals), and the shear modulus 4%, mostly too high (57)."}, "notes": ["The constants are the independent ones, in Voigt's notation, with x along a and y in the plane of a and b.", "The first three moduli are a polycrystal's, as Hill's means of Reuss's and Voigt's bounds, and they give the sound speeds and the Debye temperature. The hydrostatic bulk modulus is a single crystal's, in the limit of zero pressure. The minimum conductivity is Cahill's estimate of what vibrations alone would carry in the same solid fully disordered, at high temperature, and isn't the crystal's.", "An elastically stable crystal can still have unstable vibrations.", "The values leave out spin–orbit coupling.", "The remaining notes are on the crystal's structure and ground state.", "The gap in r²SCAN is typically 20 to 30% too narrow, by our tests."], "structure": {"cell": {"a": 5.859, "c": 14.459}, "sites": [["Ba", "2b", 0, 0, 0.25], ["Ba", "4f", "1/3", "2/3", 0.0891], ["Mg", "2a", 0, 0, 0], ["Sb", "4f", "1/3", "2/3", 0.6512], ["O", "6h", 0.5185, 0.037, 0.25], ["O", "12k", 0.1692, 0.3384, 0.5837]], "relaxed_in": "r²SCAN", "starting_structure": "a measured one from the Crystallography Open Database"}, "values": {"bulk_modulus_GPa": 111, "shear_modulus_GPa": 57.5, "young_modulus_GPa": 147, "poisson_ratio": 0.28, "elastically_stable": true, "elastic_constants_GPa": {"C11": 204, "C12": 70.0, "C13": 53.5, "C33": 239, "C44": 39.6}, "density_g_per_cm3": 6.36, "hydrostatic_bulk_modulus_GPa": 111, "bulk_modulus_bounds_GPa": [111, 111], "shear_modulus_bounds_GPa": [54.6, 60.5], "universal_anisotropy_index": 0.54, "bulk_over_shear_modulus": 1.93, "young_moduli_along_x_y_z_GPa": [174, 174, 218], "linear_compressibilities_along_x_y_z_per_TPa": [3.11, 3.11, 2.8], "longitudinal_sound_speed_km_per_s": 5.43, "transverse_sound_speed_km_per_s": 3.01, "mean_sound_speed_km_per_s": 3.35, "debye_temperature_K": 411, "minimum_lattice_thermal_conductivity_W_per_m_K": 1.1}, "ground_state": {"method": "r²SCAN", "program": "dft", "energy_above_hull_meV_per_atom": 0, "magnetic_order": "none"}, "run_times": {"this_property": ["r²SCAN relaxation in a fixed cell for the elastic constants, 5 runs (30 atoms, 50 k-points): from 10 s (1 step) to 34 s (6 steps) on 16 vCPUs, summing to 1.7 min."]}}